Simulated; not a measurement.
{"formula": "BaCuAs", "space_group": "P6_3/mmc", "property": "effective masses", "method": {"name": "HSE06 with spin–orbit coupling and without phonons, as the bare bands' conductivity masses, averaged over each edge's carriers at 300 K", "program": "dft"}, "caution": "Some of these results are doubtful; see the notes after them.", "structure": {"cell": {"a": 4.315, "c": 9.191}, "sites": [["Ba", "2a", 0, 0, 0], ["Cu", "2c", "1/3", "2/3", 0.25], ["As", "2d", "1/3", "2/3", 0.75]], "relaxed_in": "r²SCAN+rVV10", "starting_structure": "a calculated one from the Materials Project"}, "values": {"electron_mass_mₑ": 0.4, "electron_mass_in_the_lightest_direction_mₑ": 0.36, "electron_mass_in_the_heaviest_direction_mₑ": 0.51, "electron_density_of_states_mass_mₑ": 0.85, "effective_density_of_conduction_states_at_300_K_per_cm3": 2e+19, "hole_mass_mₑ": 0.21, "hole_mass_in_the_lightest_direction_mₑ": 0.16, "hole_mass_in_the_heaviest_direction_mₑ": 0.77, "hole_density_of_states_mass_mₑ": 0.23, "effective_density_of_valence_states_at_300_K_per_cm3": 2.7e+18}, "ground_state": {"method": "r²SCAN+rVV10", "program": "dft", "energy_above_hull_meV_per_atom": 0, "magnetic_order": "none"}, "notes_on_the_results": {"notes": ["Electrons at 300 K, from the DFT code's levels in HSE06, with spin–orbit coupling. The sums are on a k-mesh of 30,976 points, which is filled where there are carriers. HSE06's levels were found at 119 distinct points, and give a gap of 0.11 eV. The electrons lie in three valleys at M.", "Over all their valleys, the conductivity mass is 0.36 mₑ in the ab plane and 0.51 along c, with a harmonic mean of 0.40. The density-of-states mass is 0.85 mₑ, and so the complexity factor is 3.0, which is that mass over the conductivity mass's harmonic mean in all three directions, both unrounded, to the power 3/2. Among the calculated states within 0.1 eV of the edge, the next band lies at least 0.35 eV higher at the same wavevector.", "Holes at 300 K, from the DFT code's levels in HSE06, with spin–orbit coupling. The sums are on a k-mesh of 37,632 points, which is filled where there are carriers. HSE06's levels were found at 54 distinct points, and give a gap of 0.11 eV. The holes lie in one valley at Γ.", "Over all their valleys, the conductivity mass is 0.16 mₑ in the ab plane and 0.77 along c, with a harmonic mean of 0.21. The density-of-states mass is 0.23 mₑ, and so the complexity factor is 1.1, which is that mass over the conductivity mass's harmonic mean in all three directions, both unrounded, to the power 3/2. Among the calculated states within 0.1 eV of the edge, the next band lies at least 0.10 eV lower at the same wavevector."], "on_the_method": {"known_error": "We have no test on so narrow a gap, and in our tests on 15 crystals without moments and with gaps over 1 eV, HSE06's electron masses were typically 10% from the measured ones, while holes' are less sure."}}, "run_times": {"this_property": ["HSE06 single point with band energies, 2 runs (6 atoms, 147 k-points): 30 s (bands at 3 k-points) and 51 s (bands at 1 k-point) on 16 vCPUs.", "r²SCAN single point with band energies, 2 runs (6 atoms, 75 k-points, bands at 33 k-points): 11 to 12 s each on 4 vCPUs (Intel Xeon).", "HSE06+SOC single point with band energies, 22 runs (6 atoms, 75 k-points): from 95 s (bands at 2 k-points) to 14 min (bands at 15 k-points) on 16 vCPUs, summing to 2.0 h.", "Together these used 33 vCPU-hours."]}}